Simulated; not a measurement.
{"film": "amorphous In–Sn oxide (In:Sn = 5:1)", "defect": "one added H", "series": "Added H atoms in amorphous In–Sn oxide (In:Sn = 5:1), from site to site", "method": "Plane-wave PAW DFT in our DFT code, at the one k-point (¼, ¼, ¼) and at the film's own fixed lattice. r²SCAN found the structures, with the middle of a smooth cutoff at 330 eV in the searches and then at 540 eV. HSE06, DD-PBE0 and HISS are single points at those structures, at 510 eV. DD-PBE0 has 1/ε∞ = 0.242 of exact exchange, by the film's calculated ε∞, and HISS is a double range-separated hybrid. An even number of electrons was relaxed without spin, and then tested for a lower magnetic state in r²SCAN, but in the hybrids only at saddles with a narrow gap. \"HSE06, relaxed\" is no single point, but has each structure converged again in HSE06. At each charge DFT relaxed starting structures about the site, and for a full shell that stayed there a learned potential proposed more. The lowest form at the site was taken, which needn't be the lowest in the cell. Where hops were searched, it then settled, step by step, into any lower minimum that it reaches with its electrons kept, either over less than 0.2 eV or, if that minimum is no hop away, by a way no higher than its lowest hop. Values are for the settled form unless they say otherwise. H was searched throughout one sphere, of radius 3.5 Å about an O, so its forms lie at different places. At +1 it's a hydroxyl. At −1 it was searched as H⁻ on metal, and separately as a hydroxyl beside two electrons that metals trap within 4.2 Å of the H, and a level takes the lower of those in each method unless it says otherwise. That second search mostly began by drawing two metals together as the O between them made way, or by making room for a lone pair on any Sn, Sb or Ge. It had no learned potential, hops or settling, so how fast its form arises is unknown, and charge 0 wasn't started from it. A formation energy has the Fermi level at the conduction edge, counts O from ½O₂ and H from ½H₂ at rest, and has Kumagai and Oba's correction for a charge's images. A level (q/q′) is the Fermi level at which those charges tie. Levels are counted from the same method's conduction edge in the perfect cell, with its atoms at rest, so a negative one is in the gap and a positive one in the band. That edge is at Γ, from a 2×2×2 mesh. Electrons that spread over more than a quarter of the atoms are the band's, and give no value. Atoms' shares and charges, lengths and harmonic wavenumbers are r²SCAN's. A free energy adds the ideal gas and three modes for each atom that comes or goes, and no other change in the film's vibrations or edges. To see whether the glass itself had relaxed, each full shell's form was undone, with any missing O put back in the best of up to 25 holes. A form one hop away wasn't, and may include such a gain. It's the end of one of the lowest few hops, and others may end lower. A metal counts as bonded to O and to H within 2.65 and 2.45 Å for In and 2.6 and 2.35 Å for Sn. A bond to O is broken or made if it passes that by 0.15 Å on both sides. Coordinates are in Å from the O, the vacant site, the H or the middle of two H.", "film's_making": "The film is modelled by 6 cubic and periodic cells of 155 atoms, with no surface and no hydrogen of their own. They're fully oxidised (In at +3, Sn at +4), so no cation dopes them, and they have no carriers. A learned potential cooled each from a melt, at 30 K/ps from 1,900 to 700 K, at no pressure. Its cations began mixed at random, and cells so small can't show whether they would separate. 3 more of this film's cells were dropped for beginning to crystallise. r²SCAN relaxed the cells to zero pressure, though a cube keeps a shear stress, mostly of 1 to 2 GPa, and aged them: it put a vacancy (neutral, and +2) or a proton at each O, or a hydride beside each metal atom, relaxed, undid that and relaxed again, and kept forms that were over 0.04 eV lower with no O–O or metal–metal bond. A wider search can still find lower ones. A sputtered or ALD film isn't made so, and its structure may differ.", "known_errors": "A random sample of defects was repeated, across some tens of amorphous oxides of In or Sn with various other cations. At the same structures, 34 r²SCAN levels differed in VASP by 0.03 eV, and 70 formation energies by 0.05 (root mean squares; 2 and 4% of the gap). From each method's conduction edge, 136 levels lay on average 0.53 eV higher in r²SCAN than in the RPA with G₀W₀'s edge, and 0.38 higher in HSE06 (20 and 14% of G₀W₀'s gap). DD-PBE0's and HISS's differed from the RPA's by 2 and 4% of it (root mean squares), though their gaps are 19 and 23% wider. None of those was a one-electron level, or that of a hydroxyl's own search. At 16 sites in ten oxides with other cations than In, Ga and Zn, about 50% more starts were added to r²SCAN's search for a hydroxyl at −1. Fourteen kept their energy within 0.05 eV. One came out 0.09 eV higher, and one 0.74 lower, which lowers its level by about a third of r²SCAN's gap. The following tests are of the same methods in amorphous In–Ga–Zn oxides. At 34 sites r²SCAN's search was repeated with twice the effort and another seed. Of their 60 forms, 49 kept their energy within 0.05 eV. Seven came out lower, by up to 0.4 eV (about 30% of r²SCAN's gap), and four higher, by up to 0.75. Forms in five compositions were relaxed again in cells eight times as large, in r²SCAN at the lower cutoff and with no new search. Some bare vacancies then gave their electrons to the band, and fell by 0.4 to 1.5 eV (30% of r²SCAN's gap or more), so the small cell can hold forms that a film wouldn't. They were all three neutral ones whose filled level lay within 0.3 eV of the conduction edge, three of 13 from there to 0.7, and seven of nine at +1 within 0.6, but none of 13 deeper forms. With electrons kept at the defect, 39 levels moved by 0.05 eV (root mean square; 4% of that gap), and 81 formation energies by 0.06, but 20 others, in which more than five atoms move over 0.5 Å, by 0.18 (15%). Those tests were made before the hydroxyl was searched at −1. With about twice the starts its energy stayed within 0.05 eV at 17 of 24 sites, fell at six, by up to 0.3 eV (about 25% of r²SCAN's gap), and rose at one, by 0.4. A site then also starts from the whole cell's other minima, which lowered about one in eight, by a median of 0.3 eV and up to 1.2. Others may be missed by as much. In cells eight times as large, 20 forms with two electrons trapped beside one H were relaxed again too. Five of the nine whose filled level lay over r²SCAN's conduction edge or within 0.3 eV of it gave them to the band, but none of 11 deeper ones. With their electrons kept, their levels moved by 0.05 eV (root mean square; 3% of r²SCAN's gap). With the hydroxyl, 13 r²SCAN levels differed in VASP by 0.02 eV (2% of the gap), and 11 lay on average 0.57 eV over the RPA's, HSE06's 0.36 over, DD-PBE0's 0.04 under and HISS's 0.06 over (19, 12, 1 and 2% of G₀W₀'s gap). The correction for images puts its whole charge at the H, which by a model of two point charges lowers its level by about 0.02 eV.", "lab_check": "Nothing that this method gives for defects in this film has been checked against measurements. Against six measured amorphous oxides with Sn or Mg, HSE06's gaps were on average 31% too narrow, and HISS's and DD-PBE0's 12 and 15% off (root mean squares). What follows is of the same method in oxides of In, Ga and Zn alone. We found no measured thermodynamic level or formation energy of this defect in an amorphous film, so those and their trends with composition are unchecked. r²SCAN and HSE06 make H a shallow donor in crystalline ZnO, In₂O₃ and β-Ga₂O₃, as H or muonium is observed to be, while DD-PBE0 and HISS put its (+1/−1) level 0.3 eV under β-Ga₂O₃'s conduction edge. In dense amorphous InGaZnO₄ each method makes the lowest H⁺ stabler than the lowest H⁻ up to the conduction edge, in all eight cells, and in HSE06 no neutral atom was stable at any of 58 sites, as measured carriers and muons imply. A hydroxyl beside two trapped electrons, which was searched after that check, is stabler than the cell's lowest H⁺ at the edge in one of them in DD-PBE0 and HISS, and in none in r²SCAN or HSE06. With no bar set, H⁻'s filled level there (at the 50 or so sites where it stood out from the valence band) was on average 27% shallower in HSE06 than a measured state that grows with H but may be OH's, and 3 to 6% deeper in HISS and DD-PBE0. Five of hydrogen's harmonic wavenumbers in crystalline ZnO and In₂O₃ were 5.3% from measured ones in r²SCAN (root mean square, with the stretches' anharmonicity taken out), which just misses our bar of 5%. HSE06's gap of amorphous InGaZnO₄ is 21% under measured ones, and DD-PBE0's and HISS's are 8 to 9% over.", "cell": {"atoms": "In50 Sn10 O95", "side_Å": 12.63, "film's_density_g/cm³": 6.92}, "site": "cell 1, site 93, an O that was chosen at random, apart from its cell's others", "cell's_gap_eV": {"r²SCAN": 0.79, "HSE06": 1.71, "DD-PBE0": 2.32, "HISS": 2.64, "HSE06, relaxed": 1.78}, "calculated_static_permittivity_in_the_correction": 17.0, "charges": [{"charge": "+1", "starting_structures": "56, of which 12 went to another place or bonding", "hydrogen_is": "a hydroxyl", "hydrogen": [{"nearest_O_Å": 0.996, "next_O_Å": 1.73, "between_those_O_Å": 2.68, "nearest_O's_metals": "In at 2.16 Å (5 O), In at 2.24 Å (5 O), In at 2.27 Å (6 O)", "Bader_charge_e": 0.61}], "from_the_chosen_site_Å": 2.85, "film's_change": {"furthest_move": "In by 1.23 Å", "move_over_0.5_Å": "2 In, 6 O and 1 Sn", "bonds_broken": "7 In–O", "bonds_made": "7 In–O and 1 Sn–O"}, "atoms_within_3.5_Å_xyz": "H 0.00 0.00 0.00; O -0.96 -0.22 0.15; O 1.44 0.94 -0.15; In -0.94 0.54 2.25; In -1.96 1.20 -1.14; In 2.19 -0.71 -1.24; O 0.83 -0.42 2.53; O 0.67 -2.67 0.23; In -1.56 -2.40 0.24; In 2.48 0.63 1.77; O -0.53 2.78 -1.39; O 1.00 -1.69 -2.66; Sn 1.53 2.51 -1.53; O -1.02 2.68 1.67; O 1.59 0.98 -2.81; O -1.95 -0.01 -2.79", "H's_wavenumbers_cm⁻¹": [3142, 1082, 969], "formation_energy_eV": {"r²SCAN": -1.29, "HSE06": -1.09, "DD-PBE0": -0.82, "HISS": -0.6, "HSE06, relaxed": -1.06}, "of_which_the_images'_correction_in_r²SCAN_eV": 0.04}, {"charge": "0", "searched_without": "any start from the hydroxyl beside trapped electrons, which with one electron may be a form too, and the lowest", "starting_structures": "2, of which 2 gave electrons to the conduction band", "no_form": "r²SCAN found none here, and the hybrids weren't tried."}, {"charge": "−1", "searched_as": "H⁻ on metal", "starting_structures": "45, of which 25 gave electrons to the conduction band and 3 went to another place or bonding", "hydrogen_is": "H on metal", "hydrogen": [{"nearest_O_Å": 2.321, "its_metals": "Sn at 1.76 Å (5 O), In at 2.23 Å (6 O)", "Bader_charge_e": -0.43}], "from_the_chosen_site_Å": 2.19, "film's_change": {"furthest_move": "O by 0.79 Å", "move_over_0.5_Å": "2 O", "bonds_broken": "1 Sn–O"}, "atoms_within_3.5_Å_xyz": "H 0.00 0.00 0.00; Sn 1.25 0.96 -0.77; In -1.70 -0.94 1.09; O -0.31 0.06 2.30; O 2.22 -0.85 -0.18; O -2.36 0.31 -0.43; O 0.45 -0.31 -2.36; O -0.17 2.40 -0.42; O -0.70 -2.39 -0.17; In 1.00 -2.08 -1.44; O 1.83 1.56 1.29; In 1.76 -0.49 2.14; In -1.72 -0.06 -2.38; In 0.03 2.40 2.05", "H's_wavenumbers_cm⁻¹": [1761, 921, 829], "highest_filled_Kohn–Sham_level_with_over_8%_on_H,_where_near_or_over_the_valence_edge_eV": {"r²SCAN": -0.55, "HSE06": -1.28, "DD-PBE0": -1.89, "HISS": -2.05, "HSE06, relaxed": -1.36}, "formation_energy_eV": {"r²SCAN": 2.56, "HSE06": 2.43, "DD-PBE0": 2.15, "HISS": 2.01, "HSE06, relaxed": 2.39}, "of_which_the_images'_correction_in_r²SCAN_eV": 0.07, "to_add_for_a_free_energy_eV": {"for its H, against 0.05 bar of H₂": {"100 °C": 0.33}}}, {"charge": "−1", "searched_as": "a hydroxyl beside two trapped electrons", "starting_structures": "104, of which 84 gave electrons to the conduction band, 2 went to another place or bonding and 3 trapped their charge elsewhere in the film. The structure given was relaxed from a minimum of another search in this cell", "hydrogen_is": "a hydroxyl", "hydrogen": [{"nearest_O_Å": 0.991, "next_O_Å": 1.7, "between_those_O_Å": 2.63, "nearest_O's_metals": "Sn at 2.07 Å (6 O), In at 2.26 Å (6 O), In at 2.59 Å (5 O)", "Bader_charge_e": 0.59}], "trapped_electrons": {"of_the_highest_filled_level": "Sn with 4 O has 21% (and gains 0.78 e), In with 5 O has 9% (and gains 0.30 e)", "closest_of_those_metals": "Sn–In at 2.90 Å, against 3.10 in the perfect film"}, "from_the_chosen_site_Å": 3.1, "film's_change": {"furthest_move": "O by 2.37 Å", "move_over_0.5_Å": "6 O, 3 In and 1 Sn", "bonds_broken": "7 In–O and 2 Sn–O", "bonds_made": "8 In–O and 1 Sn–O"}, "atoms_within_3.5_Å_xyz": "H 0.00 0.00 0.00; O -0.02 -0.88 -0.45; O -0.29 1.05 1.31; O 0.69 1.67 -1.32; Sn -0.96 -1.73 1.17; In -0.45 0.10 -2.45; Sn 1.63 1.84 0.58; In -2.12 1.45 0.29; In 2.44 -0.94 0.35; O 1.04 -1.74 1.78; O -2.28 0.34 -1.43; O -2.59 -0.56 1.35; O 1.29 -0.81 -3.08", "H's_wavenumbers_cm⁻¹": [3189, 1094, 1011], "trapped_electrons'_Kohn–Sham_level_eV": {"r²SCAN": 0.04, "HSE06": -0.44, "DD-PBE0": -1.03, "HISS": -0.95, "HSE06, relaxed": -0.59}, "formation_energy_eV": {"r²SCAN": 1.85, "HSE06": 1.7, "DD-PBE0": 1.43, "HISS": 1.58, "HSE06, relaxed": 1.63}, "of_which_the_images'_correction_in_r²SCAN_eV": 0.12, "relaxed_at_+1,_in_r²SCAN_at_the_lower_cutoff": {"over_the_form_given_at_+1_eV": 1.6, "film's_furthest_atom_from_its_first_place_Å": 2.34}}], "level_(+1/−1)_from_the_conduction_edge_eV": {"r²SCAN": 1.57, "HSE06": 1.39, "DD-PBE0": 1.12, "HISS": 1.09, "HSE06, relaxed": 1.35}, "that_level_with_each_form_at_−1_eV": {"searched as H⁻ on metal": {"r²SCAN": 1.92, "HSE06": 1.76, "DD-PBE0": 1.49, "HISS": 1.31, "HSE06, relaxed": 1.72}, "searched as a hydroxyl beside two trapped electrons": {"r²SCAN": 1.57, "HSE06": 1.39, "DD-PBE0": 1.12, "HISS": 1.09, "HSE06, relaxed": 1.35}}, "stable_charge_at_the_conduction_edge,_before_any_hop": {"r²SCAN": "+1", "HSE06": "+1", "DD-PBE0": "+1", "HISS": "+1", "HSE06, relaxed": "+1"}, "those_methods_agree_on_it": true, "notes": ["In the second form at −1, in r²SCAN, the highest filled level lies over the conduction edge or within 0.3 eV of it, so in a larger cell the band may take its electrons.", "In the second form at −1, a start whose charge was trapped further off, and so doesn't count as this defect's, lay 1.0 eV lower in the search.", "In the second form at −1, the film doesn't go back once the defect is undone, but in r²SCAN stays 1.66 eV over where it began."], "note_on_the_runs": "A run of rough relaxations has up to four, with the time of all and the steps of the longest.", "run_times": ["rough r²SCAN relaxations of a search, in our DFT code, 61 runs (155 to 156 atoms): 78 to 2,595 s each on 4 vCPUs (AMD EPYC, Intel Xeon).", "relaxations with a learned potential, and not DFT, 2 runs (156 atoms): 6 to 8 s each on one shared H100.", "r²SCAN relaxation and single point, in our DFT code, 6 runs (155 to 156 atoms): 121 to 723 s each on 8 vCPUs (AMD EPYC, Intel Xeon).", "single points in HSE06, DD-PBE0, HISS, with the search for lower states, in our DFT code, 4 runs (155 to 156 atoms): 40 to 49 s each on one H100.", "HSE06 relaxation and single point, in our DFT code, 4 runs (155 to 156 atoms): 20 to 36 s each on one H100.", "r²SCAN force constants by finite differences, in our DFT code, 3 runs (156 atoms): 294 to 701 s each on 8 vCPUs (AMD EPYC, Intel Xeon).", "the molecule H₂ in each method, in our DFT code (2 atoms): 97 s on 8 vCPUs (AMD EPYC).", "single points in r²SCAN, HSE06, DD-PBE0, HISS, with the search for lower states, in our DFT code (155 atoms): 1,878 s on 32 vCPUs (AMD EPYC).", "single points in HSE06, with the search for lower states, in our DFT code (155 atoms): 1,528 s on 32 vCPUs (Intel Xeon)."]}